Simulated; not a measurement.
{"step": "Si3H8* → SiH3SiHSiH3* + H*", "face": "TaSi₂(10-12)", "about": "Part of a network of reactions for the thermal atomic layer deposition of TaSi2 on itself. The slab was cut from the crystal at rev-vdW-DF2's lattice (a = 4.800, c = 6.586 Å), and is 7.6 Å thick, with its lowest 52% of atoms held and Si outermost. In rev-vdW-DF2 it had the lowest surface energy of 24 endings of 6 low-index faces that aren't polar, each in its smallest cell, at chemical potentials midway between those of the film's equilibria with its two neighbouring solids. In rev-vdW-DF2's tests of this slab with Cl, CO and an adatom, a finer k-mesh than the energies' moved an energy of adsorption by up to 0.009 eV (0.6%), a wider cell (where the site was the same) by 0.01 eV (0.7%), and more held layers by 0.06 eV (3.8%), where the percentages are of those energies' mean size.", "method": "Plane-wave PAW DFT in our DFT code. rev-vdW-DF2 made the structures and vibrations, from starts that learned potentials proposed, and r²SCAN+rVV10, optB88-vdW and RPBE are single points on those structures. optB88-vdW is close kin to rev-vdW-DF2, so their agreement shows little, and RPBE has no dispersion, so it binds large fragments too weakly. A star marks what is adsorbed. Each fragment is alone in its cell on a clean face, where a film that grows is crowded and rough. Energies are electronic, with no zero-point energy unless they say so. The slab is Ta27Si60, with its lowest 45 atoms held, in a cell of 1.53 nm² by 25 Å, with a dipole correction. Its k-mesh is 2×2 shifted for structures and 3×3 shifted for energies, which are extrapolated from a Gaussian smearing of 0.2 eV. Each energy had a search for lower electronic states. rev-vdW-DF2's also tested for a magnet, and the other methods have spin only where it found one. Wavenumbers are with the slab held still, so by the reduced mass the stretch of a bond to one of its atoms is too low, by up to about half where that atom is much the lighter. Reactants and products are each at their lowest found, and apart, from runs that aren't among those timed here. For a metal complex that any cycle doses, a whole silane, H2, O2, O3 and N2O, that is only among the forms in which it lands from the gas. Free molecules and solids were relaxed in rev-vdW-DF2 too, in cells and meshes of their own, and each method has one cutoff for them and the slab. Atoms count as bonded within 1.22 times the sum of their covalent radii plus 0.1 Å, and hollows of different stacking aren't told apart.", "search": "The learned potential PET-MAD began 18 scans and 40 guesses with the bonds half made, and refined the lowest, which it also tried at 24 other places. Another learned potential climbed from 32 copies of the lowest tops. DFT tried 3 of the lowest paths, and a lower one may exist. Moves between sites and conformers are taken to be faster than the step. One calculator jumped between all these structures, which is the likely cause of any warning on its trajectory's energy.", "known_errors": ["Against 15 barriers of small molecules on Ru, Rh, Ir and NiAl, derived from measurements (three are those of functionals that match molecular beams, one of them RPBE), the mean absolute error was 0.41 eV (46% of the mean size) in rev-vdW-DF2, 0.50 (55%) in r²SCAN+rVV10, 0.35 (39%) in optB88-vdW and 0.16 (18%) in RPBE. On average rev-vdW-DF2 put the 7 from the gas 0.56 eV (77%) too low, the 5 splittings on the surface 0.29 eV (31%) too low and the 3 recombinations 0.28 eV (22%) too high. In rev-vdW-DF2, 29 differences between them of over 0.2 eV (0.87 on average) were 58% off, and 86% had the right sign. So rev-vdW-DF2 missed our pass mark (0.2 eV and 25%, with differences under 50% off and 85% right in sign). RPBE met it. Trends between faces are barely tested. No measured case had a halogen, a precursor or a large ligand, or was on Mo or a silicide.", "A random 162 steps were searched again on PET-MAD alone, about three times as hard and from another seed. In rev-vdW-DF2 its top was over 0.1 eV lower (about 14% of a typical barrier) in 24, and that much higher in 11. Only 10 of the lower ones were converged saddles that lead to the products, and those were at most 0.5 eV lower.", "As a test of the program alone, VASP made r²SCAN+rVV10 single points on the same structures for 1099 steps of smaller fragments without spin. Its barriers differed from our DFT code's by a mean 0.004 eV (0.6% of their mean size), and by at most 0.03."], "outcome": "The top is a saddle that was converged on DFT's forces, with a negative curvature along its mode. DFT relaxations from its two sides gave the structures before and after it. Those could stop at 0.05 eV/Å, so either may be a shelf and no true minimum.", "top_above_the_reactants_eV": {"rev-vdW-DF2": 0.31, "r²SCAN+rVV10": 0.29, "optB88-vdW": 0.35, "RPBE": 0.32, "range": "0.06 eV, 19% of their mean size (0.06 eV without RPBE)"}, "top_above_the_free_molecule_eV": {"rev-vdW-DF2": -0.84, "r²SCAN+rVV10": -0.94, "optB88-vdW": -0.67, "RPBE": 0.23, "range": "1.17 eV, 175% of their mean size (0.27 eV without RPBE)", "signs": "differ, but only by RPBE's"}, "reaction_energy_eV": {"rev-vdW-DF2": -0.8, "r²SCAN+rVV10": -0.89, "optB88-vdW": -0.71, "RPBE": -0.53, "range": "0.36 eV, 49% of their mean size (0.18 eV without RPBE)", "signs": "agree"}, "rates": {"about": "By transition-state theory, at kT/h over the highest in free energy of the top and the two sides, with no tunnelling, diffusion or count of equivalent paths. Where two fragments meet, a constant is per site, and is to be multiplied by both coverages. The adsorbate's atoms vibrate harmonically on a rigid slab, with imaginary modes and those under 50 cm⁻¹ raised to that, which understates the entropy of what is loosely bound.", "°C": [200, 300, 400], "forward": {"rev-vdW-DF2_zero_point_change_to_the_top_eV": -0.08, "rev-vdW-DF2_prefactor_over_the_top_at_300_°C_per_s": "3.4e+13", "log10_rate_constant_per_s": {"rev-vdW-DF2": [11.0, 11.5, 11.9], "r²SCAN+rVV10": [11.1, 11.6, 12.0], "optB88-vdW": [10.5, 11.2, 11.6], "RPBE": [10.9, 11.4, 11.8], "range": [0.6, 0.4, 0.4], "range_without_RPBE": [0.6, 0.4, 0.4]}}, "backward": {"rev-vdW-DF2_zero_point_change_to_the_top_eV": -0.06, "rev-vdW-DF2_prefactor_over_the_top_at_300_°C_per_s": "7.7e+13", "log10_rate_constant_per_s": {"rev-vdW-DF2": [2.7, 4.7, 6.2], "r²SCAN+rVV10": [1.9, 4.1, 5.6], "optB88-vdW": [3.2, 5.1, 6.5], "RPBE": [5.4, 7.0, 8.1], "range": [3.5, 2.9, 2.5], "range_without_RPBE": [1.3, 1.0, 0.9]}}, "from_the_gas": {"about": "Of an ideal gas that is trapped at every collision, and then either leaves or takes this step, on 15 sites a nm².", "collisions_per_site_and_s_at_10_Pa": [8400.0, 7600.0, 7000.0], "log10_chance_per_collision": {"rev-vdW-DF2": [0.0, 0.0, 0.0], "r²SCAN+rVV10": [0.0, 0.0, 0.0], "optB88-vdW": [0.0, 0.0, -0.1], "RPBE": [-6.8, -6.3, -6.0], "range": [6.8, 6.3, 6.0], "range_without_RPBE": [0.0, 0.0, 0.1]}}}, "in_rev-vdW-DF2": {"apart": {"Si3H8*": "Si to 1 Si and 2 Ta; H to 1 Ta (×2)", "H*": "H to 1 Si and 1 Ta", "SiH3SiHSiH3*": "Si to 1 Si and 2 Ta; H to 1 Ta; Si to 1 Si and 1 Ta"}, "along_the_path": {"before": {"eV_against_the_top_on_the_structures_mesh": -0.25, "parting_Si5–H6_Å": 1.69, "bonded": "Si to 1 Si and 2 Ta; H to 1 Ta (×2)"}, "top": {"eV_against_the_top_on_the_structures_mesh": 0.0, "parting_Si5–H6_Å": 1.91, "bonded": "Si to 1 Si and 2 Ta; H to 1 Ta (×2)"}, "after": {"eV_against_the_top_on_the_structures_mesh": -0.11, "parting_Si5–H6_Å": 2.43, "bonded": "Si to 1 Si and 2 Ta; H to 1 Si and 1 Ta; H to 1 Ta"}}, "at_the_top": {"bonds_to_the_slab_Å": {"Si5–Si(s)": [2.57], "Si5–Ta(s)": [2.76, 2.79], "H6–Ta(s)": [1.89], "H7–Ta(s)": [1.93]}, "own_bonds_Å": {"Si1–H2": 1.49, "Si1–H3": 1.5, "Si1–H4": 1.5, "Si1–Si5": 2.41, "Si5–H7": 1.68, "Si5–Si8": 2.4, "Si8–H9": 1.5, "Si8–H10": 1.5, "Si8–H11": 1.49}, "bader_charge_e": -0.53, "bader_charges_e": {"Si1": 1.96, "Si5": 0.39, "Si8": 1.96}, "work_function_eV": {"clean": 4.94, "with_it": 4.73}, "d_band_centre_of_the_bonded_atoms_when_clean_eV": 0.62, "largest_move_of_a_slab_atom_Å": 0.2, "wavenumbers_cm-1": "572i 52 59 70 94 134 152 159 175 205 372 390 439 465 472 514 517 617 817 837 878 890 915 919 1117 1356 1485 2103 2125 2132 2139 2154 2157", "structure_Å": "Si1 0.00 0.00 2.92; H2 1.31 -0.68 3.15; H3 0.21 1.43 2.53; H4 -0.77 -0.02 4.20; Si5 -1.41 -1.12 1.31; H6 -1.39 -2.99 0.92; H7 -2.04 0.33 0.76; Si8 -3.14 -1.79 2.84; H9 -2.43 -2.06 4.13; H10 -4.08 -0.64 3.04; H11 -3.91 -3.02 2.47; Ta(s) -1.80 0.09 -1.13; Ta(s) -0.44 -2.79 -0.70; Si(s) 0.64 -0.40 -0.05"}}, "doubts": ["Some of these results are doubtful; see the notes after them."], "notes_on_the_results": {"doubts": ["On PET-MAD the molecule broke as it landed in 12 of 48 tries, so it probably also has a faster way to split than this one."]}, "run_times": ["a search for a fragment's poses with the learned potential PET-MAD (98 atoms): 548 s on 16 vCPUs (AMD EPYC).", "a search for a step's saddles with the learned potential PET-MAD (98 atoms): 2,921 s on 16 vCPUs (AMD EPYC).", "rev-vdW-DF2 search for a saddle and its ends in our DFT code, with the learned potential PET-MAD choosing the steps, 2 runs (98 atoms): 455 to 1,778 s each on 16 vCPUs (AMD EPYC).", "rev-vdW-DF2 relaxation of a slab in our DFT code (87 atoms): 36 s on 16 vCPUs (AMD EPYC).", "rev-vdW-DF2 single point on a slab in our DFT code, with a search for lower electronic states, 3 runs (87 to 98 atoms): 24 to 328 s each on 16 vCPUs (AMD EPYC).", "r²SCAN+rVV10 single point on a slab in our DFT code, with a search for lower electronic states, 2 runs (87 to 98 atoms): 135 to 305 s each on 16 vCPUs (AMD EPYC).", "optB88-vdW single point on a slab in our DFT code, with a search for lower electronic states, 2 runs (87 to 98 atoms): 43 to 109 s each on 16 vCPUs (AMD EPYC).", "RPBE single point on a slab in our DFT code, with a search for lower electronic states, 2 runs (87 to 98 atoms): 48 to 76 s each on 16 vCPUs (AMD EPYC).", "searches for saddles and their ends with a learned potential, and not DFT (98 atoms): 21 s on one shared H100.", "rev-vdW-DF2 force constants of an adsorbate by finite differences in our DFT code, 2 runs (98 atoms): 820 to 917 s each on 16 vCPUs (AMD EPYC)."]}